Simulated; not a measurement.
{"formula": "Ga3AlN4", "space_group": "Cm", "property": "vacancy", "of": {"defect": "Al vacancy", "charge": 0}, "method": {"name": "r²SCAN supercell, relaxed in a fixed cell", "program": "dft", "known_error": "In 25 pure metals the vacancy's energy was 0.3 eV from the measured one on average and up to 1.1 eV off, and five vacancies other than O's in compounds with a gap were 0.2 to 1.1 eV too low; no alloy or metallic compound was checked, and of magnetic compounds only two oxides, whose O vacancies were 0.3 and 0.9 eV too high."}, "notes": ["It is in a supercell of 96 atoms that repeats every 11.0 Å.", "In the compound the chemical potential of Al is at most its element's, and wherever it is lower, the vacancy costs less by as much.", "Only the neutral defect was calculated, though in a crystal with a gap a charged one may cost less.", "The remaining notes are on the crystal's structure and ground state.", "The gap in r²SCAN is typically 20 to 30% too narrow, by our tests."], "caution": "Some of these results are doubtful; see the notes after them.", "structure": {"cell": {"a": 11.647, "b": 3.164, "c": 5.477, "beta": 118.05}, "sites": [["Ga", "2a", 0, 0, 0], ["Ga", "2a", 0.2487, 0, 0.5817], ["Ga", "2a", 0.498, 0, 0.4964], ["Al", "2a", 0.7482, 0, 0.0808], ["N", "2a", 0.1908, 0, 0.1837], ["N", "2a", 0.4379, 0, 0.7712], ["N", "2a", 0.6879, 0, 0.6937], ["N", "2a", 0.9332, 0, 0.2651]], "relaxed_in": "r²SCAN", "starting_structure": "an ordered model of a disordered alloy, made by putting other elements into a structure from the Materials Project or the Crystallography Open Database and relaxing it with the learned potential PET-OMat"}, "values": {"formation_energy_with_its_atom_put_in_its_element_eV": 9.39, "the_same_with_no_atom_moved_eV": 10.19, "element_as": "fcc Al (space group Fm-3m)", "change_of_net_moment_muB": 3.0}, "ground_state": {"method": "r²SCAN", "program": "dft", "energy_above_hull_meV_per_atom": 4, "magnetic_order": "none"}, "notes_on_the_results": {"notes": ["Relaxing moves the nearest atoms: 4 N by 0.24 Å outwards.", "The crystal's gap in r²SCAN is 2.90 eV, and the vacancy leaves 3.0 empty states in it, about 1.1 eV above the valence band. Its filled levels lie up to about 0.1 eV above the valence band.", "Many real oxides, nitrides and halides trap a hole on one or two anions beside a cation's vacancy, and a functional without exact exchange tends to spread it. So such a vacancy's empty levels may lie much deeper in the gap, and nothing here shows that it is a shallow acceptor.", "A learned potential (PET-OMat) gave DFT its first guess, and found no other low minimum by pushing the atoms around this vacancy. Four further starting structures for DFT had a new bond between two of the vacancy's anions. Those gave no clearly lower form. Also relaxed: the same site from a starting structure with bonded anions, 2.10 eV higher (its largest move is N's 0.97 Å, its shortest new contact is N–N at 1.37 Å and its highest filled level lies about 1.0 eV above the valence band); the same site from a starting structure with bonded anions, 2.33 eV higher (its largest move is N's 1.24 Å, its shortest new contact is N–N at 1.46 Å and its highest filled level lies about 0.9 eV above the valence band); the same site from a starting structure with bonded anions, 2.67 eV higher (its largest move is N's 0.99 Å, its shortest new contact is N–N at 1.37 Å and its highest filled level lies about 1.0 eV above the valence band)."]}, "run_times": {"this_property": ["The learned potential PET-OMat, relaxations of a supercell with a vacancy (95 atoms, 1 defect position): 49 s on 16 vCPUs (Intel Xeon).", "r²SCAN relaxation in a fixed cell, 11 runs (9 k-points): from 30 s (96 atoms, 4 steps) to 1.8 min (95 atoms, spin-polarised, 5 steps) on 16 vCPUs (AMD EPYC), summing to 14 min.", "r²SCAN single point, 14 runs (95 atoms, spin-polarised): from 44 s (9 k-points) to 94 s (20 k-points) on 16 vCPUs (AMD EPYC), summing to 14 min.", "r²SCAN single point, 2 runs (8 atoms): 10 s (108 k-points) and 16 s (240 k-points) on 4 vCPUs (AMD EPYC).", "Together these used 7.9 vCPU-hours.", "Its runs, timed or not, include those on the perfect crystal, but not any shared ones behind its element's energy."]}}